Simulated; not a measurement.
{"series": "CH2C(CH2)NCHC*, on the clean faces of conductors", "what_changes": "the face", "about": "These values are gathered from the members' own records, and the series may have further members that aren't given here. A pair of members is compared in the methods that have both. The methods disagree on it if two put it in opposite orders, each by more than any stated margin, and it's otherwise too close to tell if one is within that margin. Signs are counted likewise. A percentage is null where the mean size is within the margin. Agreement between methods doesn't show that they're right.", "quantities": [{"quantity": "the energy of 5 CH4(g) + NH3(g) → CH2C(CH2)NCHC* + 9 H2(g), in eV", "methods_and_checks": ["Plane-wave PAW DFT. rev-vdW-DF2 made the structures and vibrations, from starts that learned potentials proposed, and r²SCAN+rVV10, optB88-vdW and RPBE are single points on those structures. optB88-vdW is close kin to rev-vdW-DF2, so their agreement shows little, and RPBE has no dispersion, so it binds large fragments too weakly. A star marks what is adsorbed. Each fragment is alone in its cell on a clean face, where a film that grows is crowded and rough. Energies are electronic, with no zero-point energy unless they say so. Against 9 binding energies of H, O and small molecules on Ru, Rh and Ir, derived from measurements, the mean absolute error was 0.33 eV (29% of the mean size) in rev-vdW-DF2, 0.49 (43%) in r²SCAN+rVV10, 0.33 (29%) in optB88-vdW and 0.29 (25%) in RPBE. In rev-vdW-DF2, all of them were too strong. RPBE's error is mostly that of NH₃ and two alkanes, which it binds too weakly or not at all. In rev-vdW-DF2, 7 differences between them of over 0.2 eV (0.61 on average) were 25% off, and 100% had the right sign. So rev-vdW-DF2 missed our pass mark (0.2 eV and 25%, with differences under 50% off and 85% right in sign). Trends between faces are barely tested. No measured case had a halogen, a precursor or a large ligand, or was on Mo or a compound."], "members": [{"member": "NiSi₂(111)", "rev-vdW-DF2": 6.07, "r²SCAN+rVV10": 6.78, "optB88-vdW": 5.97, "RPBE": 7.97}, {"member": "δ-Ni₂Si(100)", "note": "It moves an atom of the slab by 0.78 Å, so it doesn't simply lie on the face as that was cut.", "rev-vdW-DF2": 6.13, "r²SCAN+rVV10": 6.76, "optB88-vdW": 6.14, "RPBE": 8.36}], "agreement": {"margin": 0.05, "all methods but RPBE": {"on_each_member's_sign": {"agree": 2, "disagree": 0}, "on_each_pair's_order": {"agree": 0, "disagree": 0, "too_close_to_tell": 1}}, "all methods": {"on_each_member's_sign": {"agree": 2, "disagree": 0}, "on_each_pair's_order": {"agree": 0, "disagree": 0, "too_close_to_tell": 1}}, "r²SCAN+rVV10 against rev-vdW-DF2": {"on_each_member's_sign": {"agree": 2, "disagree": 0}, "on_each_pair's_order": {"agree": 0, "disagree": 0, "too_close_to_tell": 1}, "mean_difference": 0.67, "mean_absolute_difference_as_percent_of_the_mean_size": 11.0, "mean_absolute_difference_in_changes_between_members_as_percent_of_their_mean_size": 133.3}, "optB88-vdW against rev-vdW-DF2": {"on_each_member's_sign": {"agree": 2, "disagree": 0}, "on_each_pair's_order": {"agree": 1, "disagree": 0}, "mean_difference": -0.045, "mean_absolute_difference_as_percent_of_the_mean_size": 0.9, "mean_absolute_difference_in_changes_between_members_as_percent_of_their_mean_size": 183.3}, "RPBE against rev-vdW-DF2": {"on_each_member's_sign": {"agree": 2, "disagree": 0}, "on_each_pair's_order": {"agree": 1, "disagree": 0}, "mean_difference": 2.06, "mean_absolute_difference_as_percent_of_the_mean_size": 33.9, "mean_absolute_difference_in_changes_between_members_as_percent_of_their_mean_size": 550.0}}}]}